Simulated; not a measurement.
{"formula": "Sr2CuRuO6", "space_group": "I4/m", "property": "Bader charges", "method": {"name": "r²SCAN+U (U = 3 eV on Cu), with Bader's analysis of the density", "program": "our DFT code", "known_error": "In our tests on over 100 crystals, our DFT code's and VASP's mean charges of an element differed by 0.01 e in the median, and by about 0.3 e at most, in perchlorates, where our DFT code's match a calculation with all the electrons."}, "notes": ["Sites are numbered by element in the order of the structure's list, and are given only where an element's atoms differ by 0.05 e or more.", "A Bader charge is not an oxidation state: in a salt it's usually smaller, and in an alloy it also counts how the atoms share the space.", "Our own script averages the atoms' charges, and gives any maximum of the density on a bond between two like atoms of a non-metal or metalloid to those atoms.", "Electrons between the atoms, as in an electride, count as an atom's unless the density has a maximum there.", "The remaining notes are on the crystal's structure and ground state.", "r²SCAN+U can choose the wrong magnetic order, or give one to a crystal that really has none."], "caution": "The crystal's structure or ground state is in some doubt; see the notes after the results.", "values": {"mean_charges_e": {"Sr": 1.64, "Cu": 1.27, "Ru": 2.21, "O": -1.13}, "charges_of_unlike_sites_e": {"O1": -1.18, "O2": -1.1}, "mean_basin_volumes_Å3": {"Sr": 15.6, "Cu": 8.6, "Ru": 9.2, "O": 12.1}}, "structure": {"cell": {"a": 5.344, "c": 8.506}, "sites": [["Sr", "4d", 0, 0.5, 0.25], ["Cu", "2a", 0, 0, 0], ["Ru", "2b", 0, 0, 0.5], ["O", "4e", 0, 0, 0.2728], ["O", "8h", 0.1992, 0.3076, 0]], "relaxed_in": "r²SCAN+U (U = 3 eV on Cu)", "starting_structure": "a calculated one from the Open Quantum Materials Database"}, "ground_state": {"method": "r²SCAN+U", "program": "our DFT code", "energy_above_hull_meV_per_atom": 15, "magnetic_order": "ferrimagnetic"}, "notes_on_the_results": {"notes": ["The remaining notes are on the crystal's structure and ground state.", "The crystal's relaxation began in space group P-1 with 10 atoms in the primitive cell, and ended within 0.03 Å of the higher symmetry of space group I4/m.", "The crystal comes out as a metal with its U, which suits insulators: a U favours moments, and an order of charges or orbitals that would open a gap can be missed.", "The ground state leaves out spin–orbit coupling, which is strong on Ru, and can change or remove the moments, and with them the order and any gap."]}, "run_times": {"this_property": ["Our DFT code, r²SCAN+U single point with Bader charges (10 atoms, 9×9×9 k-mesh, spin-polarised): 61 s on 16 vCPUs (AMD EPYC)."]}}